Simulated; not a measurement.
{"conductor": "Rh (fcc)", "boundary": "Σ3 (111)[1-10] symmetric tilt boundary (the coherent twin)", "disorientation_deg": 60.0, "guest": "N", "series": ["The resistance that guests add to the Σ3 (111)[1-10] symmetric tilt boundary of Rh (fcc)", "The resistance that N adds to conductors' grain boundaries"], "method": "Landauer transmission at zero bias between two semi-infinite perfect crystals, from plane-wave PAW DFT in our DFT code, in r²SCAN, PBEsol and LAK (the meta-GGA of Lebeda, Aschebrock and Kümmel), all on one structure. The junction's potential comes from a slab of 67 atoms, with about 15 Å or more of each crystal, k-points that span 38 Å or more, a Gaussian smearing of 0.1 eV and no search for lower electronic states. Each crystal's potential comes from a bulk run of its own. The plane waves fade out smoothly around 510 eV in r²SCAN, 480 eV in PBEsol and 570 eV in LAK. The conductance per area, G, is averaged over the electrons' energies at 300 K, with the atoms at rest, and is summed over 806 inequivalent k-points in r²SCAN, which the program refined. With G₁ and G₂ the perfect crystals' ballistic conductances, the specific resistance is 1/G − (1/G₁ + 1/G₂)/2, a formula that takes the arriving electrons' directions to be randomised. 1 fΩ m² is 10⁻¹⁵ Ω m². Those sizes and methods are of the cell with 5.33 guests per nm². The clean boundary has the same cutoffs, in its own repeat.", "structure_found_by": "The clean boundary is flat, ordered and at 0 K. 3,485 trials on interatomic potentials, ranked by the learned potential PET-MAD, proposed its forms. r²SCAN relaxed the best in a periodic bicrystal, whose boundaries are about 13 Å apart, and this is the lowest that ended soundly, or the simplest that ties with it. It was then set between two perfect crystals at r²SCAN's lattice, which were held at the offset of that bicrystal's grains, and r²SCAN relaxed the 20 Å between them again, in a slab with about 7 Å or more of each. At 1.33 guests per nm², a learned potential proposed the guest's sites, r²SCAN relaxed 6 of them, and the lowest sound one was taken. Each denser cell starts from that site in a smaller repeat, with no new search, so it needn't be the lowest form at its coverage, and whether it would form wasn't calculated. Every cell was relaxed as a bicrystal with guests at one of its two boundaries, whose grains could part and slide, and then between perfect crystals as the clean one was. The guests are an ordered array, and not a random one. The dilute guest had no moment over 0.1 μB, so no cell has spin.", "tests": "On 15 ordered grain boundaries in 11 conductors, 25 Å of each crystal in the slab changed the resistance by at most 0.5%. Relaxing a region about 10 Å thicker around each of those boundaries changed its resistance by at most 2%. As a second code, SIESTA with TBtrans repeated 200 of our smaller ordered boundaries in PBEsol, on the same structures and by the same formula. Of those, 95 had a guest, and 183 were drawn at random. It gave no result on 2 more. Our DFT code's whole resistance differed from SIESTA's by a median 1.3%, and by at most 20%. In seven null tests, in which the guest was the host's own atom in a shaken supercell, the resistance came within 1.5% of the clean boundary's, and our margin for a real change is twice that. Without the refined run, what the guests add in the main method moved by a median 0.2% of the clean boundary's resistance, and by at most 3%, in 51 cells of 19 cases. A null test at copper's coherent twin was then 3.6% off, so without that run the margin is 7% at a boundary that reflects under a tenth.", "lab_check": "We found no usable measurement of what a known amount of an impurity adds to a boundary's resistance. On elemental metals' clean boundaries this method missed its lab check, as in earlier studies, since real polycrystals resisted up to several times as much.", "the_dilute_site": {"about": "In r²SCAN, PBEsol and RPBE, on r²SCAN's structures, scaled to each method's lattice, at a fixed length and at 0 K. A negative energy favours the boundary over the guest's lowest site in the bulk. In 20 tests, twice the area moved such an energy by about 0.04 eV on average (3 to 6% of the mean size), and by 0.2 eV at most. The lab check above isn't of these energies.", "sort": "an added atom", "distance_from_the_boundary's_plane_A": 3.28, "segregation_energy_eV": {"r²SCAN": 0.0, "PBEsol": -0.01, "RPBE": 0.0}}, "by_coverage": [{"guests_per_nm2": 1.33, "guests'_spacing_along_their_rows_and_between_those_A": [9.3, 8.1], "doubts": ["Some of these results are doubtful; see the notes after them."], "results": {"r²SCAN": {"specific_resistance_fOhm_m2": 0.117, "conductance_per_fOhm_m2": 1.759, "perfect_crystal's_ballistic_conductance_per_fOhm_m2": 2.21, "percent_of_channels_reflected": 20.5, "program's_estimate_of_the_k_sum's_error_in_the_conductance_percent": 0.5}, "PBEsol": {"specific_resistance_fOhm_m2": 0.121, "conductance_per_fOhm_m2": 1.74, "perfect_crystal's_ballistic_conductance_per_fOhm_m2": 2.2, "percent_of_channels_reflected": 21.0, "program's_estimate_of_the_k_sum's_error_in_the_conductance_percent": 0.6}, "LAK": {"specific_resistance_fOhm_m2": 0.112, "conductance_per_fOhm_m2": 1.791, "perfect_crystal's_ballistic_conductance_per_fOhm_m2": 2.24, "percent_of_channels_reflected": 20.0, "program's_estimate_of_the_k_sum's_error_in_the_conductance_percent": 0.9}}, "clean_boundary's_specific_resistance_fOhm_m2": {"r²SCAN": 0.0736, "PBEsol": 0.078, "LAK": 0.0672}, "added_resistance_fOhm_m2": {"r²SCAN": 0.0431, "PBEsol": 0.0427, "LAK": 0.0446}, "added_as_percent_of_the_clean": {"r²SCAN": 59, "PBEsol": 55, "LAK": 66}, "agreement": "All 3 methods with a value have it raise the resistance, by 55% to 66%.", "in_r²SCAN": {"guest's_neighbours_within_1.25_times_its_shortest_bonds_A": {"Rh": [2.0, 2.0, 2.0, 2.01, 2.01, 2.01]}, "widening_over_the_clean_boundary_A": 0.06, "grains'_slide_from_the_start_A": 0.0, "largest_change_in_a_distance_under_3.5_A_from_the_start_A": 0.01, "guest's_Bader_charge_e": -0.91}, "notes_on_the_results": {"doubts": ["In r²SCAN and PBEsol and LAK this cell or the clean one lacks the second, refined self-consistent run, so their difference is less sure."]}}, {"guests_per_nm2": 3.2, "guests'_spacing_along_their_rows_and_between_those_A": [4.7, 6.7], "doubts": ["Some of these results are doubtful; see the notes after them."], "results": {"r²SCAN": {"specific_resistance_fOhm_m2": 0.192, "conductance_per_fOhm_m2": 1.551, "perfect_crystal's_ballistic_conductance_per_fOhm_m2": 2.21, "percent_of_channels_reflected": 29.9, "program's_estimate_of_the_k_sum's_error_in_the_conductance_percent": 0.6}, "PBEsol": {"specific_resistance_fOhm_m2": 0.196, "conductance_per_fOhm_m2": 1.538, "perfect_crystal's_ballistic_conductance_per_fOhm_m2": 2.2, "percent_of_channels_reflected": 30.1, "program's_estimate_of_the_k_sum's_error_in_the_conductance_percent": 0.7}, "LAK": {"specific_resistance_fOhm_m2": 0.191, "conductance_per_fOhm_m2": 1.565, "perfect_crystal's_ballistic_conductance_per_fOhm_m2": 2.23, "percent_of_channels_reflected": 29.9, "program's_estimate_of_the_k_sum's_error_in_the_conductance_percent": 0.6}}, "clean_boundary's_specific_resistance_fOhm_m2": {"r²SCAN": 0.0736, "PBEsol": 0.078, "LAK": 0.0672}, "added_resistance_fOhm_m2": {"r²SCAN": 0.119, "PBEsol": 0.118, "LAK": 0.124}, "added_as_percent_of_the_clean": {"r²SCAN": 161, "PBEsol": 151, "LAK": 184}, "agreement": "All 3 methods with a value have it raise the resistance, by 151% to 184%.", "in_r²SCAN": {"guest's_neighbours_within_1.25_times_its_shortest_bonds_A": {"Rh": [1.99, 2.0, 2.0, 2.0, 2.01, 2.01]}, "widening_over_the_clean_boundary_A": 0.17, "grains'_slide_from_the_start_A": 0.01, "largest_change_in_a_distance_under_3.5_A_from_the_start_A": 0.19, "guest's_Bader_charge_e": -0.9}, "notes_on_the_results": {"doubts": ["In r²SCAN and PBEsol and LAK this cell or the clean one lacks the second, refined self-consistent run, so their difference is less sure."]}}, {"guests_per_nm2": 5.33, "guests'_spacing_along_their_rows_and_between_those_A": [4.7, 4.0], "doubts": ["Some of these results are doubtful; see the notes after them."], "results": {"r²SCAN": {"specific_resistance_fOhm_m2": 0.307, "conductance_per_fOhm_m2": 1.32, "perfect_crystal's_ballistic_conductance_per_fOhm_m2": 2.22, "percent_of_channels_reflected": 40.5, "program's_estimate_of_the_k_sum's_error_in_the_conductance_percent": 0.7}, "PBEsol": {"specific_resistance_fOhm_m2": 0.303, "conductance_per_fOhm_m2": 1.321, "perfect_crystal's_ballistic_conductance_per_fOhm_m2": 2.2, "percent_of_channels_reflected": 40.0, "program's_estimate_of_the_k_sum's_error_in_the_conductance_percent": 0.8}, "LAK": {"specific_resistance_fOhm_m2": 0.313, "conductance_per_fOhm_m2": 1.314, "perfect_crystal's_ballistic_conductance_per_fOhm_m2": 2.23, "percent_of_channels_reflected": 41.1, "program's_estimate_of_the_k_sum's_error_in_the_conductance_percent": 0.7}}, "clean_boundary's_specific_resistance_fOhm_m2": {"r²SCAN": 0.0736, "PBEsol": 0.078, "LAK": 0.0672}, "added_resistance_fOhm_m2": {"r²SCAN": 0.233, "PBEsol": 0.225, "LAK": 0.246}, "added_as_percent_of_the_clean": {"r²SCAN": 316, "PBEsol": 289, "LAK": 365}, "agreement": "All 3 methods with a value have it raise the resistance, by 289% to 365%.", "in_r²SCAN": {"guest's_neighbours_within_1.25_times_its_shortest_bonds_A": {"Rh": [2.0, 2.0, 2.0, 2.02, 2.02, 2.02]}, "widening_over_the_clean_boundary_A": 0.32, "grains'_slide_from_the_start_A": 0.0, "largest_change_in_a_distance_under_3.5_A_from_the_start_A": 0.22, "guest's_Bader_charge_e": -0.9}, "notes_on_the_results": {"doubts": ["In r²SCAN and PBEsol and LAK this cell or the clean one lacks the second, refined self-consistent run, so their difference is less sure."]}}], "the_boundary": {"about": "In r²SCAN, for the clean boundary in the periodic bicrystal. A bond joins atoms within 3.24 Å. An atom is disturbed if its neighbours lie, as a root mean square, over a tenth of the shortest bond from their places in either grain. So small an energy is sensitive to the k-points. ", "lattice_constants_A": [3.801, 3.801, 3.801], "energy_J_m2": 0.133, "excess_volume_A3_per_A2": 0.0, "repeat's_area_A2": 6.3, "the_boundary's_plane_is": "a mirror", "disturbed_atoms_per_nm2": 16.0, "net_bonds_missing_per_nm2": 0.0, "shortest_distances_A": {"bicrystal": {"Rh–Rh": 2.68}, "bulk": {"Rh–Rh": 2.69}}}, "structure_at_5.33_guests_per_nm2": {"guest's_place_among_the_atoms_between_counted_from_0": 6, "repeat_in_the_plane_A": [[4.0312, 2.3274, 0.0], [-4.0312, 2.3274, 0.0]], "lower_crystal": {"fills_the_heights_below_A": 5.438, "vectors_A": [[1.3437, -2.3274, 0.0], [2.6874, 0.0, 0.0], [1.3437, -0.7758, 2.1943]], "atoms_A": [["Rh", 0.67, 3.493, 6.535]]}, "atoms_between_A": [["Rh", 0.67, 3.493, 6.538], ["Rh", -0.673, 1.166, 6.538], ["Rh", 2.014, 1.166, 6.508], ["Rh", -0.642, 2.699, 8.749], ["Rh", 0.639, 0.372, 8.749], ["Rh", 2.014, 2.753, 8.749], ["N", 2.014, 1.165, 9.999], ["Rh", -2.017, 1.907, 11.223], ["Rh", 3.388, 1.958, 11.223], ["Rh", 0.64, 1.958, 11.223], ["Rh", 0.671, 3.492, 13.446], ["Rh", -0.673, 1.165, 13.446], ["Rh", 2.014, 1.165, 13.471], ["Rh", -2.017, 1.938, 15.641], ["Rh", 3.361, 1.943, 15.641], ["Rh", 0.667, 1.943, 15.641], ["Rh", -0.674, 2.718, 17.827], ["Rh", 0.671, 0.39, 17.827], ["Rh", 2.014, 2.716, 17.827], ["Rh", 0.67, 3.493, 20.024], ["Rh", -0.674, 1.166, 20.024], ["Rh", 2.014, 1.166, 20.026], ["Rh", 3.358, 1.941, 22.219], ["Rh", 0.67, 1.941, 22.219], ["Rh", -2.017, 1.941, 22.219]], "upper_crystal": {"fills_the_heights_above_A": 23.321, "vectors_A": [[-1.3437, 2.3274, 0.0], [-2.6874, 0.0, 0.0], [-1.3437, 0.7758, 2.1943]], "atoms_A": [["Rh", 0.67, 3.492, 20.03]]}}, "notes_on_the_results": {"doubts": ["In r²SCAN the guest hardly binds to this boundary, if at all, so it wouldn't gather there. Its site lies 3.3 Å from the plane, inside a grain."]}, "run_times": ["r²SCAN relaxation between two leads, in our DFT code, 2 runs (15 to 43 atoms): 10 to 130 s each on 16 vCPUs (AMD EPYC, Intel Xeon 6975P-C).", "r²SCAN relaxation of a bicrystal and its third vector, in our DFT code, 2 runs (144 to 145 atoms): 52 to 251 s each on 32 vCPUs (AMD EPYC 9755).", "r²SCAN relaxation between two leads, in our DFT code, 2 runs (71 to 169 atoms): 215 to 931 s each on 32 vCPUs (AMD EPYC 9755).", "r²SCAN transmission in our DFT code, in which at least one calculation stopped for want of memory: 1,963 s on 32 vCPUs (AMD EPYC 9755).", "r²SCAN transmission in our DFT code (265 atoms): 700 s on one H100.", "PBEsol transmission in our DFT code, in which at least one calculation stopped for want of memory (265 atoms): 1,457 s on 32 vCPUs (AMD EPYC 9755).", "PBEsol transmission in our DFT code (265 atoms): 612 s on one H100.", "LAK transmission in our DFT code, in which at least one calculation stopped for want of memory: 791 s on 32 vCPUs (Intel Xeon).", "LAK transmission in our DFT code (265 atoms): 563 s on one H100.", "r²SCAN transmission in our DFT code, 2 runs (23 to 67 atoms): 243 to 1,560 s each on 16 vCPUs (AMD EPYC 9755, Intel Xeon Platinum 8259CL).", "PBEsol transmission in our DFT code, 2 runs (23 to 67 atoms): 144 to 1,254 s each on 16 vCPUs (Intel Xeon 6975P-C).", "LAK transmission in our DFT code, 2 runs (23 to 67 atoms): 253 to 1,821 s each on 16 vCPUs (Intel Xeon 6975P-C).", "r²SCAN relaxation of a bicrystal and its third vector, in our DFT code, 4 runs (36 to 61 atoms): 14 to 177 s each on 16 vCPUs (AMD EPYC 9755, Intel Xeon 6975P-C).", "r²SCAN transmission in our DFT code (111 atoms): 2,272 s on 32 vCPUs (AMD EPYC).", "PBEsol transmission in our DFT code (111 atoms): 2,165 s on 32 vCPUs (Intel Xeon).", "LAK transmission in our DFT code (111 atoms): 2,405 s on 32 vCPUs (AMD EPYC 9755)."]}